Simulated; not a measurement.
{"formula": "CaGdNi2P2", "space_group": "P6_3/mmc", "property": "optical response and colour of a metal", "method": {"name": "r²SCAN", "program": "dft", "known_error": "In our tests on 21 metals, its reflectance near 633 nm missed the measured one by 4 percentage points in the median, but by 19 to 28 in copper, TiN and AuAl₂, and in an earlier test by 38 in VN."}, "notes": ["The spectrum is that of independent particles, without local fields or spin–orbit coupling. The free electrons' damping isn't calculated, but taken as 0.1 eV. The transitions between bands are smeared by 0.1 eV, and their lifetimes, which would smooth peaks and dips, are left out.", "A reflectance is a flat surface's at normal incidence, and the colour is that of its mirror reflection in daylight. They and ε are means over polarisations. The film is free-standing and has that mean ε, and the sunlight is AM1.5G. The sphere is far smaller than the wavelength, and a value for a range is a mean over photon energy.", "These are the figures of the magnetic order that is given, and can change much with that order. The plasma energy and colour can be far off if the moments are false. r²SCAN misplaces the f levels of Gd, so the transitions from or to them are unreliable.", "The lowest plasmon is taken as the first energy at which ε₁ rises through zero with an ε₂ under 2, or under 5 if that zero is sharp. The strongest peak of energy loss can lie far higher. Over 8 eV ε₁ often grazes zero, so the plasmon can be many eV wide, and another zero could have counted. Its energy hasn't been tested against measurement.", "The remaining notes are on the crystal's structure and ground state.", "r²SCAN can choose the wrong magnetic order in a metal."], "caution": "The crystal's structure or ground state is in some doubt; see the notes after the results.", "values": {"unscreened_plasma_energy_of_free_electrons_eV": 3.82, "least_unscreened_plasma_energy_over_polarisations_eV": 0.88, "polarisation_of_plasmon_and_onset": "across c", "lowest_plasmon_eV": 16.13, "interband_onset_eV": null, "reflectance_percent": {"450 nm": 38, "550 nm": 47, "633 nm": 46, "650 nm": 46}, "permittivity_at_633_nm": {"ε1": 2.6, "ε2": 12}, "interband_ε2": {"0.5 eV": 27, "0.75 eV": 30, "1 eV": 19, "1.25 eV": 13, "1.5 eV": 9.9, "2 eV": 12, "3 eV": 5.0, "5 eV": 7.7}, "colour_CIELAB": {"L*": 74, "a*": -4, "b*": 10, "C*": 11}, "sunlight_absorbed_by_an_opaque_piece_percent": 51, "daylight_through_a_10_nm_film_percent": 37, "width_of_hyperbolic_range_eV": 0.14, "absorption_of_a_small_sphere_in_water_um2_per_um3": {"400 to 700 nm": 26, "700 to 1350 nm": 7.5}, "mean_interband_ε2_from_800_to_2500_nm": 21}, "structure": {"cell": {"a": 3.869, "c": 16.201}, "sites": [["Ca", "2a", 0, 0, 0], ["Gd", "2b", 0, 0, 0.25], ["Ni", "4f", "1/3", "2/3", 0.1299], ["P", "4f", "1/3", "2/3", 0.6264]], "relaxed_in": "r²SCAN", "starting_structure": "a calculated one, made by putting other elements into a structure from the Materials Project or the Crystallography Open Database and relaxing it with the learned potential PET-OMat"}, "ground_state": {"method": "r²SCAN", "program": "dft", "energy_above_hull_meV_per_atom": 0, "magnetic_order": "ferromagnetic", "kind_of_order_is_decided_in_this_method": false}, "notes_on_the_results": {"notes": ["The free electrons' plasma energy is 3.82 eV (4.6 across c and 0.9 along c). The plasmon is given for light polarised across c, where the crystal conducts best. That polarisation's ε₁ first rises through zero at 2.89 eV, but with an ε₂ of 4.7 that is too damped to count as a plasmon. With such a loss a zero counts only if its width is under a fifth of its energy, and this one's width is 1.00 eV. The lowest zero that is sharp, or has little loss, is the plasmon at 16.13 eV.", "Up to 8 eV, the mean ε₂ of the transitions between bands has local peaks of 40 at 0.6 eV and 8.1 at 4.9 eV. For light polarised across c, the ε₂ of the transitions between bands is already over 1 at 0.3 eV, the lowest energy that is looked at, so no onset is given. A clear window, in which it stays under 1 just above the plasmon, is looked for only where the plasmon lies under 5 eV.", "At 633 nm, by axis, ε is −2.1 + 12i across c and 12 + 13i along c. Depending on the polarisation, it reflects 49% across c and 42% along c, a contrast of 7 points.", "Between 0.5 and 5 eV, a small sphere of it in water absorbs with its most prominent peak at 2.84 eV, where its cross-section for each volume is 39 μm² per μm³ and ε is −0.49 + 5.0i for the polarisation that absorbs most. The sphere's plasmon needs ε₁ near −3.5 and a small ε₂.", "From 0.3 eV, the lowest energy that is looked at, to 0.44 eV the crystal is hyperbolic: ε₁ is negative for one polarisation and positive for another, and in both larger in size than ε₂. The loss matters least at 0.30 eV, where ε is −176 + 76i across c and 21 + 14i along c. Its upper end is set by the positive ε₁, and just beyond it ε is 18 + 18i along c.", "The remaining notes are on the crystal's structure and ground state.", "The magnetic order is undecided, since the lowest states are too close to rank with confidence."]}, "run_times": {"this_property": ["r²SCAN single point with independent-particle optics (12 atoms, 507 k-points, 199 bands, k·p interpolation between the k-points, spin-polarised): 67 s on 16 vCPUs (AMD EPYC)."]}}